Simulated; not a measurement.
{"material": "amorphous SiO₂/largely crystalline HfO₂ with an oxide layer of 75% Ge and 25% Gd", "family": "dipole layers between amorphous silica and largely crystalline hafnia", "design": {"dopant": "Gd", "codopant": "Ge", "share": 75}, "added_cations_1e14_per_cm2": {"Gd": 1.81, "Ge": 5.44}, "method": "Learned potentials made this structure. NEP89 quenched the two films, and PET-MAD relaxed them, and then, with every mass set to 25 u, melted the middle of the stack at 5000 K, held it at 3200 K for 4.5 ps, cooled it to 1400 K in 9 ps and then to 100 K, and relaxed it. r²SCAN in VASP at 420 eV (PAW, Γ point, dipole correction) then relaxed it for up to 12 steps, towards 0.12 eV/Å. Atoms tagged 0 stayed where the potentials put them, and those tagged 2 moved as one body. A threshold shift is the vacuum step of a blank, which is the same stack with a layer of HfO₂, less this stack's. The learned potential is poor for open 4f shells, so it melted Y in place of Gd, and only the DFT relaxation tells the two apart. There Gd is trivalent, with its 4f electrons held in the core, so their levels are left out of the gap. Our DFT code has no PAW file of Eu, Gd or Yb with 4f in the core, so VASP calculated these cells. The undoped ones are our DFT code's.", "check_against_measurements": "This method missed its check: for six elements, differences between mean shifts were 0.32 V off, where 0.25 was allowed and predicting no change gives 0.44. That supports a large change's direction, and not its size. The other quantities are unchecked. Measured with Gd alone, in other stacks: about −0.35 V from a cap of unknown dose, though +0.11 V without the gate's silicon overlayer (Caraveo-Frescas et al., Applied Physics Letters, 2012). No measured shift was compared for Ge.", "limits": "There is no silicon channel, gate metal or fixed charge, and the layer was put at the interface by hand. The potentials have no explicit long-range electrostatics. PET-MAD's energies favour large dipoles more than r²SCAN's do, so it probably exaggerates differences between layers. The slab's free faces can set its gap. The melt's height is fixed by an assumed volume for each oxide, which the added thickness mostly repeats.", "note": "This is one small glass. Its step scatters from glass to glass by 0.6 to 1.2 V, depending on the layer, so only the mean of many is a prediction. A state's shares are of its weight inside VASP's PAW spheres, and another division would give other shares.", "zero_of_the_shifts": "The blank only adds HfO₂ to HfO₂, which should shift nothing, yet its vacuum step lies 0.26 ± 0.05 V from that of the stack with no layer, for an unknown cause. So the zero of these shifts is unsure by about that much, and those from the blank were mostly more negative than the measured ones. This layer's mean shift is negative from the blank and positive from the stack with no layer, so the calculation doesn't show which way it moves a threshold.", "threshold_shift_of_all_cells_V": {"mean": -0.176, "standard_error": 0.08, "cells": 125, "mean_from_the_stack_with_no_layer": 0.092}, "r2SCAN": {"vacuum_step_hafnia_less_silica_eV": -1.016, "slab_gap_eV": 3.991, "highest_filled_state_shares": {"O": 0.89, "Si": 0.0, "Hf": 0.11, "Ge": 0.0, "Gd": 0.0}, "lowest_empty_state_shares": {"O": 0.41, "Si": 0.03, "Hf": 0.16, "Ge": 0.35, "Gd": 0.05}, "threshold_shift_V": -0.373, "largest_force_left_eV_per_angstrom": 0.097, "dopants": {"Gd": {"effective_coordination_number": 4.72, "oxygen_bond_angstrom": 2.256, "share_of_its_oxygens_on_Si": 0.36, "share_of_its_oxygens_on_Hf": 0.36}, "Ge": {"effective_coordination_number": 4.07, "oxygen_bond_angstrom": 1.773, "share_of_its_oxygens_on_Si": 0.24, "share_of_its_oxygens_on_Hf": 0.48}}, "Si_O_Si_bridges": 45, "oxygens_on_one_Si": 6, "O_O_bonds": 0}, "structure_from_the_learned_potentials": {"cell_angstrom": [10.5, 10.5, 29.0], "elements": "O O O Si O O Si Si O O O O O O Si O O Si Si O O O Si O O Si Si Si Si O O O Si Si O O O O O O O O O Si O Si O O O O O O Si Si Si O Si O Si O Si O O Si O Si Si O O O O O O O Hf O O O Hf O O O Hf O O O O Hf Hf Hf O Hf Hf Hf O Hf Hf O Hf O Hf Hf O O O Hf Hf O O O O O Hf O O O Hf O O O Hf Hf O Hf O Hf Hf O O O O O O O O O Hf O O O O O O O Ge Ge Ge Gd O O O Ge O O Gd O O O O O O Ge O Ge O O O", "tags": "00101011101100111000011000001111010101111000110011001100011111110000110021212221121112122211212111211121221221111212221222212111111222112222121211111111111111111111111", "positions_angstrom": [[1.993, 1.491, 8.777], [4.124, 2.274, 7.38], [9.297, 9.365, 13.198], [9.264, 4.665, 5.856], [8.486, 8.894, 9.93], [5.684, 2.677, 5.349], [4.491, 9.912, 9.481], [4.024, 4.443, 12.203], [8.325, 0.935, 10.204], [8.797, 4.752, 7.41], [7.227, 8.038, 12.051], [1.092, 5.768, 9.591], [2.145, 7.383, 7.84], [10.11, 0.345, 8.532], [6.437, 5.52, 10.38], [8.756, 0.264, 15.236], [3.809, 3.293, 9.609], [0.971, 0.713, 7.77], [4.201, 2.12, 5.774], [4.209, 0.537, 5.412], [8.827, 8.846, 5.865], [4.203, 2.83, 12.076], [8.699, 10.295, 9.128], [0.707, 1.694, 6.487], [6.186, 9.282, 5.845], [2.077, 8.446, 6.607], [9.853, 7.606, 6.175], [4.667, 9.713, 6.233], [4.699, 2.323, 10.625], [1.932, 7.142, 11.664], [6.6, 4.549, 9.085], [6.539, 6.992, 9.761], [0.854, 7.152, 8.805], [9.038, 4.248, 11.093], [7.365, 2.613, 7.479], [5.102, 5.208, 11.22], [4.688, 10.034, 7.821], [3.238, 9.074, 10.186], [0.274, 6.683, 13.89], [0.745, 8.399, 9.847], [1.315, 9.622, 12.156], [10.065, 7.369, 7.802], [2.804, 2.816, 5.201], [7.881, 3.848, 8.397], [4.294, 0.867, 10.135], [7.704, 1.745, 11.436], [1.689, 9.894, 7.212], [1.978, 3.761, 7.478], [7.802, 5.322, 11.349], [4.379, 4.9, 13.69], [3.549, 8.567, 5.932], [7.71, 10.076, 7.869], [0.337, 10.102, 13.37], [1.35, 5.689, 11.207], [2.926, 2.761, 8.347], [8.186, 3.61, 5.182], [1.425, 3.113, 6.093], [5.883, 9.415, 10.111], [8.008, 10.243, 13.852], [7.544, 0.849, 12.763], [7.038, 8.359, 10.513], [8.708, 2.935, 11.955], [6.332, 2.384, 10.808], [1.877, 8.634, 10.992], [9.304, 6.249, 5.439], [7.235, 2.443, 5.857], [7.643, 9.903, 6.258], [7.726, 0.898, 5.566], [8.998, 3.681, 9.584], [2.483, 4.695, 11.72], [0.268, 4.088, 5.522], [0.856, 7.983, 5.624], [8.246, 4.809, 23.765], [1.451, 8.5, 19.943], [1.702, 3.056, 23.389], [6.05, 0.788, 16.558], [8.243, 1.31, 23.761], [0.23, 10.057, 22.004], [9.616, 8.306, 22.29], [1.3, 3.174, 18.096], [6.911, 1.316, 19.942], [0.228, 3.058, 22.002], [4.98, 8.275, 18.252], [8.884, 8.318, 20.062], [1.56, 1.282, 19.847], [2.953, 10.064, 21.806], [3.842, 10.108, 18.102], [1.702, 10.057, 23.391], [1.702, 6.556, 23.385], [6.953, 6.557, 23.393], [2.517, 5.62, 15.545], [2.743, 3.034, 19.653], [4.368, 8.309, 22.287], [2.723, 1.293, 16.338], [2.996, 8.309, 23.757], [8.161, 10.159, 19.629], [8.055, 6.477, 19.698], [6.395, 6.853, 18.615], [6.949, 3.056, 23.39], [0.146, 1.213, 13.243], [7.873, 3.094, 19.714], [0.162, 4.862, 18.429], [0.553, 1.308, 23.817], [6.405, 9.672, 18.813], [2.996, 4.806, 23.755], [9.616, 1.307, 22.29], [0.132, 1.541, 18.434], [5.805, 8.311, 23.818], [5.478, 3.056, 21.999], [0.878, 3.854, 13.964], [9.431, 1.318, 20.127], [10.308, 5.146, 11.626], [5.362, 1.12, 18.573], [2.955, 6.559, 21.801], [1.129, 10.455, 17.49], [5.481, 6.559, 22.003], [4.364, 1.306, 22.29], [0.555, 4.81, 23.815], [8.097, 6.628, 15.029], [8.204, 10.057, 21.806], [6.951, 10.057, 23.389], [9.614, 4.808, 22.29], [8.246, 8.307, 23.763], [5.371, 5.018, 18.426], [0.555, 8.304, 23.816], [2.369, 6.727, 19.682], [2.612, 10.014, 19.758], [3.805, 0.106, 15.187], [4.133, 1.31, 20.211], [4.048, 8.393, 20.154], [1.632, 4.785, 19.969], [8.203, 6.557, 21.807], [0.231, 6.556, 21.996], [5.804, 4.807, 23.814], [6.42, 2.994, 18.15], [10.384, 5.322, 16.22], [4.367, 4.807, 22.285], [5.802, 1.306, 23.816], [2.949, 3.053, 21.802], [2.995, 1.309, 23.765], [9.159, 3.042, 18.098], [8.2, 3.061, 21.805], [3.867, 6.518, 18.316], [5.482, 10.058, 21.997], [9.208, 6.712, 16.324], [10.421, 2.484, 14.481], [0.958, 5.405, 14.8], [8.766, 6.955, 13.066], [3.192, 2.85, 15.278], [6.605, 9.597, 14.308], [6.853, 4.803, 19.923], [5.389, 9.964, 15.537], [5.069, 4.694, 16.474], [8.824, 3.014, 14.854], [7.872, 2.077, 16.47], [9.647, 8.355, 16.71], [1.013, 6.564, 18.272], [0.588, 1.725, 15.96], [0.805, 9.71, 14.873], [9.067, 0.282, 17.742], [3.692, 2.233, 17.894], [3.826, 4.471, 15.306], [8.818, 6.011, 17.906], [10.218, 9.965, 16.312], [9.397, 4.836, 20.12], [4.232, 4.43, 19.966], [5.223, 8.44, 16.314]]}, "structure_after_r2SCAN": {"cell_angstrom": [10.5, 10.5, 29.0], "elements": "O O O Si O O Si Si O O O O O O Si O O Si Si O O O Si O O Si Si Si Si O O O Si Si O O O O O O O O O Si O Si O O O O O O Si Si Si O Si O Si O Si O O Si O Si Si O O O O O O O Hf O O O Hf O O O Hf O O O O Hf Hf Hf O Hf Hf Hf O Hf Hf O Hf O Hf Hf O O O Hf Hf O O O O O Hf O O O Hf O O O Hf Hf O Hf O Hf Hf O O O O O O O O O Hf O O O O O O O Ge Ge Ge Gd O O O Ge O O Gd O O O O O O Ge O Ge O O O", "tags": "00101011101100111000011000001111010101111000110011001100011111110000110021212221121112122211212111211121221221111212221222212111111222112222121211111111111111111111111", "positions_angstrom": [[1.993, 1.491, 8.777], [4.124, 2.274, 7.38], [9.229, 9.31, 13.202], [9.264, 4.665, 5.856], [8.476, 8.903, 9.946], [5.684, 2.677, 5.349], [4.479, 9.911, 9.479], [4.01, 4.428, 12.217], [8.305, 0.948, 10.185], [8.797, 4.752, 7.41], [7.172, 8.062, 12.064], [1.082, 5.77, 9.597], [2.145, 7.383, 7.84], [10.11, 0.345, 8.532], [6.414, 5.511, 10.377], [8.672, 0.182, 15.242], [3.802, 3.297, 9.608], [0.971, 0.713, 7.77], [4.201, 2.12, 5.774], [4.209, 0.537, 5.412], [8.827, 8.846, 5.865], [4.167, 2.814, 12.075], [8.695, 10.298, 9.13], [0.707, 1.694, 6.487], [6.186, 9.282, 5.845], [2.077, 8.446, 6.607], [9.853, 7.606, 6.175], [4.667, 9.713, 6.233], [4.68, 2.317, 10.628], [1.912, 7.137, 11.654], [6.598, 4.549, 9.078], [6.539, 6.989, 9.778], [0.854, 7.152, 8.805], [9.021, 4.223, 11.097], [7.365, 2.613, 7.479], [5.083, 5.194, 11.222], [4.688, 10.034, 7.821], [3.226, 9.081, 10.196], [0.22, 6.627, 13.878], [0.742, 8.406, 9.836], [1.269, 9.591, 12.166], [10.065, 7.369, 7.802], [2.804, 2.816, 5.201], [7.881, 3.848, 8.397], [4.286, 0.868, 10.123], [7.678, 1.723, 11.438], [1.689, 9.894, 7.212], [1.978, 3.761, 7.478], [7.774, 5.289, 11.346], [4.396, 4.854, 13.707], [3.549, 8.567, 5.932], [7.71, 10.076, 7.869], [0.266, 10.049, 13.368], [1.33, 5.679, 11.217], [2.926, 2.761, 8.347], [8.186, 3.61, 5.182], [1.425, 3.113, 6.093], [5.875, 9.416, 10.092], [7.927, 10.185, 13.845], [7.512, 0.793, 12.736], [7.023, 8.367, 10.52], [8.682, 2.913, 11.958], [6.31, 2.38, 10.825], [1.864, 8.633, 10.996], [9.304, 6.249, 5.439], [7.235, 2.443, 5.857], [7.643, 9.903, 6.258], [7.726, 0.898, 5.566], [8.986, 3.668, 9.585], [2.468, 4.7, 11.753], [0.268, 4.088, 5.522], [0.856, 7.983, 5.624], [8.129, 4.713, 23.753], [1.387, 8.391, 19.916], [1.585, 2.96, 23.377], [5.944, 0.713, 16.591], [8.127, 1.214, 23.748], [0.113, 9.962, 21.992], [9.5, 8.211, 22.278], [1.205, 3.064, 18.102], [6.831, 1.221, 19.925], [0.111, 2.963, 21.99], [4.909, 8.19, 18.258], [8.77, 8.231, 20.065], [1.472, 1.185, 19.856], [2.836, 9.968, 21.794], [3.777, 10.014, 18.131], [1.586, 9.962, 23.379], [1.586, 6.46, 23.373], [6.836, 6.461, 23.381], [2.467, 5.59, 15.497], [2.646, 2.931, 19.658], [4.252, 8.213, 22.275], [2.614, 1.276, 16.344], [2.88, 8.213, 23.745], [8.065, 10.069, 19.632], [7.961, 6.387, 19.706], [6.322, 6.772, 18.62], [6.832, 2.961, 23.378], [0.063, 1.155, 13.215], [7.766, 3.009, 19.72], [0.08, 4.762, 18.448], [0.437, 1.212, 23.805], [6.325, 9.577, 18.824], [2.88, 4.711, 23.743], [9.499, 1.212, 22.278], [0.034, 1.456, 18.473], [5.688, 8.215, 23.805], [5.362, 2.96, 21.987], [0.791, 3.801, 13.939], [9.328, 1.226, 20.135], [10.293, 5.116, 11.607], [5.272, 1.028, 18.589], [2.838, 6.463, 21.789], [1.067, 10.431, 17.488], [5.364, 6.463, 21.991], [4.247, 1.211, 22.278], [0.439, 4.714, 23.803], [8.028, 6.646, 15.121], [8.087, 9.962, 21.794], [6.835, 9.962, 23.377], [9.498, 4.712, 22.278], [8.13, 8.212, 23.751], [5.29, 4.939, 18.456], [0.439, 8.209, 23.804], [2.298, 6.619, 19.671], [2.528, 9.918, 19.756], [3.696, 0.075, 15.217], [4.039, 1.221, 20.211], [3.963, 8.303, 20.15], [1.527, 4.678, 19.968], [8.086, 6.462, 21.795], [0.114, 6.461, 21.983], [5.688, 4.711, 23.802], [6.302, 2.919, 18.195], [10.317, 5.234, 16.218], [4.251, 4.711, 22.273], [5.686, 1.211, 23.804], [2.833, 2.957, 21.79], [2.878, 1.213, 23.753], [9.07, 2.957, 18.124], [8.084, 2.965, 21.793], [3.807, 6.433, 18.326], [5.366, 9.963, 21.985], [9.193, 6.669, 16.378], [10.326, 2.429, 14.444], [0.894, 5.344, 14.794], [8.66, 6.888, 13.125], [3.109, 2.827, 15.297], [6.493, 9.6, 14.298], [6.762, 4.724, 19.926], [5.278, 9.908, 15.553], [5.014, 4.624, 16.497], [8.713, 2.942, 14.79], [7.776, 2.033, 16.463], [9.7, 8.288, 16.76], [0.968, 6.437, 18.251], [0.488, 1.674, 15.931], [0.732, 9.664, 14.87], [8.993, 0.202, 17.75], [3.594, 2.146, 17.91], [3.78, 4.438, 15.309], [8.775, 5.942, 17.941], [10.159, 9.924, 16.318], [9.294, 4.746, 20.125], [4.121, 4.349, 19.97], [5.141, 8.376, 16.324]]}, "run_times": ["melt and quench of 2 cells with the learned potential PET-MAD, 64 runs (167 atoms): 2,115 to 6,260 s each on 4 vCPUs (AMD EPYC, Intel Xeon).", "r²SCAN relaxation in VASP, 127 runs (167 atoms): 898 to 16,058 s each on 16 vCPUs (AMD EPYC, Intel Xeon).", "HSE06 single point in VASP, 4 runs (167 atoms): 1,691 to 2,529 s each on 16 vCPUs (AMD EPYC).", "r²SCAN relaxation in VASP, with no result as it passed its time limit: 24,004 s on 16 vCPUs (AMD EPYC)."]}